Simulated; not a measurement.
{"formula": "Ca2MgSi2O7", "space_group": "P2_1/c", "property": "large polarons", "method": {"name": "r²SCAN, by Fröhlich's model and Feynman's solution of it, from the band masses, the Born charges and the vibrations at Γ", "program": "dft", "known_error": "In our tests on six simple semiconductors and halides, the electrons' coupling lay within 20% of the value that follows from measurements in five (listed by Devreese, arXiv:cond-mat/0004497) and was half of it in CuCl (whose measured phonon we took from memory), and holes, edges of d or f bands and compounds of Pb, Bi or Po weren't tested."}, "notes": ["Masses are in electron masses, at the polar phonons' energy from each band edge, and α is the Fröhlich coupling. The model leaves out short-range forces, which can trap a carrier whatever its α.", "The remaining notes are on the crystal's structure and ground state.", "The gap in r²SCAN is typically 20 to 30% too narrow, by our tests."], "structure": {"cell": {"a": 9.122, "b": 7.71, "c": 9.826, "beta": 121.43}, "sites": [["Ca", "4e", 0.0702, 0.2175, 0.026], ["Ca", "4e", 0.4187, 0.5536, 0.6987], ["Mg", "4e", 0.2155, 0.6052, 0.8882], ["Si", "4e", 0.1607, 0.541, 0.2878], ["Si", "4e", 0.3864, 0.2295, 0.4181], ["O", "4e", 0.0045, 0.0619, 0.6404], ["O", "4e", 0.1426, 0.5512, 0.4442], ["O", "4e", 0.179, 0.7287, 0.2243], ["O", "4e", 0.2503, 0.095, 0.2837], ["O", "4e", 0.3404, 0.0705, 0.8408], ["O", "4e", 0.3745, 0.2266, 0.5759], ["O", "4e", 0.432, 0.6856, 0.0671]], "relaxed_in": "r²SCAN", "starting_structure": "a calculated one from the Materials Project"}, "values": {"electron_frohlich_coupling": 3.2, "electron_polaron_binding_meV": 175, "electron_polaron_mass_m_e": 0.95, "hole_frohlich_coupling": 9.24, "hole_polaron_binding_meV": null, "hole_polaron_mass_m_e": null, "mean_longitudinal_polar_phonon_meV": 52}, "ground_state": {"method": "r²SCAN", "program": "dft", "energy_above_hull_meV_per_atom": 20, "magnetic_order": "none"}, "notes_on_the_results": {"notes": ["ε∞ is 2.81 and ε₀ is 12.1, and 1/ε∞ − 1/ε₀, as a mean over directions, is 0.270. The longitudinal polar modes that screen most lie between 17 and 129 meV. One mean stands for them only roughly.", "Electrons, at Γ: the conductivity mass is 0.48, and α uses ⟨√m⟩² = 0.47. Summed over the polar modes, α is 3.20, and with a mean phonon of 52 meV the length √(ħ/2mω) is 12.4 Å. The polaron is bound by 175 meV, and its mass is 0.95.", "Holes, at Γ: the conductivity mass is 5.0, and α uses ⟨√m⟩² = 4.0. Summed over the polar modes, α is 9.24, and with a mean phonon of 53 meV the length √(ħ/2mω) is 4.3 Å. The polaron is bound by 630 meV, and its mass is 520. With the band's anisotropy, the coupling adds to the polaron's mass, to first order, as α = 11.42 would in a round band. By direction and band, the masses run from about 1.6 to 16 or more, so one mass stands for them only roughly. The polaron's binding and mass count as no value, since so strongly coupled a carrier may well trap itself and hop, which a large polaron's model doesn't describe. Many carriers would lie further from the edge than the band was followed, so the conductivity mass and the polaron's mass are rough.", "Each band within 0.12 eV of an edge is calculated out to 0.4 Å⁻¹ from it, and interpolated smoothly between the calculated directions. The conductivity mass is from the carriers' mean squared speed in those bands, by Boltzmann's weights. Their kT is set to two fifths of the phonons' energy, so that a parabolic band's current would be carried at that energy.", "For the coupling and the range of masses, a band is taken as a parabola in each direction, which understates α and the polaron's mass where it flattens further out. Where it doesn't reach the phonons' energy, the parabola is fitted where it comes nearest to that, and is rough. In the coupling, a split-off band counts by its Boltzmann factor at 300 K, or is left out if it's over 0.04 eV away and flat in some direction. A polaron's mass is the conductivity mass times the factor that Feynman's whole solution gives for the ellipsoid that best fits its band."]}, "run_times": {"this_property": ["r²SCAN DFPT Γ-point phonons, permittivity and Born charges with their ground state (48 atoms, 3×3×3 k-mesh, further k-points of its own for the field's response): 2.2 min on 16 vCPUs (AMD EPYC).", "r²SCAN single point with band energies (48 atoms, 3×3×3 k-mesh, bands at 105 k-points): 1.9 min on 16 vCPUs (Intel Xeon).", "Together these used 66 vCPU-minutes."]}}